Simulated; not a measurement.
{"material": "Au(001) on Si-ended Mo₅Si₃(110) (W₅Si₃ structure)", "family": "metal films on silicides and a germanide", "design": {"metal": "Au(001)", "substrate": "Mo5Si3(110):Si"}, "interface": "Au(001) on Si-ended Mo₅Si₃(110) (W₅Si₃ structure)", "metal_structure": "fcc", "model": "A clean film on a clean face, at 0 K. It is strained to a common cell with at least six of its atoms to a layer, and never to a smaller one or a multiple of that, even where the two lattices match, so it usually meets the face at many different sites. The work of adhesion is the work to part them, or twice the metal's surface energy if that is less. The contact angle follows from it by the Young–Dupré equation.", "method": "r²SCAN+rVV10 with PAW at 450 eV, in the DFT code. The learned potential PET-MAD searched for the face's reconstruction and the film's placing, and DFT relaxed the lowest that it found, with the ceramic's lower half held and the film's outer layers rigid. There is no dipole correction. The metal's surface energy is for the film's own strain, by r²SCAN+rVV10, with its own PAW datasets and a smooth cutoff centred on 420 eV. The crystal was strained in the plane as the film is, and its planes' spacing was relaxed. A slab of eight such planes, with one cell in the plane and so no room to reconstruct, was relaxed, and counted from that crystal. With no strain that method gives 1.38 J/m², against 1.39 at 450 eV in the DFT code. Each material's crystal, the ceramic's surface energy and an insulator's band edges were calculated once beforehand, and aren't among this design's timed runs. The crystals and edges are from the DFT code, and a surface energy whose method isn't given above is from the DFT code.", "check_against_measurements": {"summary": "No measurement of wetting was found for these crystals, so the values are unchecked. On insulating oxides and halides, the same method's changes were 0.73 J/m² off, against 0.84 for predicting none.", "properties": {}}, "warnings": ["This face's ending names its highest atoms, or an ionic crystal's highest cation, which needn't make up its whole outer plane."], "caution": "Some of these results are doubtful; see the notes after them.", "work_of_adhesion_J_per_m2": 2.59, "work_to_part_J_per_m2": 2.59, "work_to_part_before_sides_relax_J_per_m2": 2.98, "work_to_part_by_PET_MAD_J_per_m2": 2.04, "given_back_as_sides_relax_J_per_m2": {"film": 0.36, "ceramic": 0.03}, "contact_angle_degrees": 40, "metal_surface_energy_J_per_m2": 1.46, "ceramic_surface_energy_mean_of_both_faces_J_per_m2": 2.82, "first_layer_above_highest_ceramic_atom_angstrom": 1.6, "first_layer_to_nearest_ceramic_atom": {"Au–Mo": {"least_angstrom": 2.81, "mean_angstrom": 3.14, "film_atoms": 15, "film_atoms_near_the_least": 12, "near_means_within_angstrom": 0.35}, "Au–Si": {"least_angstrom": 2.33, "mean_angstrom": 2.51, "film_atoms": 15, "film_atoms_near_the_least": 14, "near_means_within_angstrom": 0.35}}, "in_the_top_angstrom_of_a_cell_of_the_bare_face": "3 Si", "area_angstrom2": 133.0, "film_principal_strains": [0.0653, -0.0101], "angle_as_laid_between_film_shortest_in_plane_bond_and_face_shortest_repeat_degrees": 17.2, "k_mesh": [3, 2, 1], "crystals": ["Mo₅Si₃ is indexed in I4/mcm, with a = 9.626 Å, c = 4.884 Å, as DFT relaxed it. It started from the Crystallography Open Database's entry 1537674, which PET-MAD relaxed first."], "structure_relaxed_by_PET_MAD": {"cell_angstrom": [[3.298, 9.194, 0.0], [-14.463, 0.0, 0.0], [0.0, 0.0, 31.584]], "elements": ["Mo", "Mo", "Mo", "Mo", "Mo", "Mo", "Mo", "Mo", "Si", "Si", "Si", "Si", "Mo", "Mo", "Mo", "Mo", "Mo", "Mo", "Mo", "Mo", "Mo", "Mo", "Mo", "Mo", "Mo", "Mo", "Mo", "Mo", "Si", "Si", "Si", "Si", "Si", "Si", "Si", "Si", "Mo", "Mo", "Mo", "Mo", "Mo", "Mo", "Mo", "Mo", "Si", "Si", "Si", "Si", "Mo", "Mo", "Mo", "Mo", "Mo", "Mo", "Mo", "Mo", "Si", "Si", "Si", "Si", "Si", "Si", "Si", "Si", "Mo", "Mo", "Mo", "Mo", "Mo", "Mo", "Mo", "Mo", "Si", "Si", "Si", "Si", "Mo", "Mo", "Mo", "Mo", "Mo", "Mo", "Mo", "Mo", "Mo", "Mo", "Mo", "Mo", "Mo", "Mo", "Mo", "Mo", "Si", "Si", "Si", "Si", "Si", "Si", "Si", "Si", "Mo", "Mo", "Mo", "Mo", "Mo", "Mo", "Mo", "Mo", "Si", "Si", "Si", "Si", "Mo", "Mo", "Mo", "Mo", "Mo", "Mo", "Mo", "Mo", "Si", "Si", "Si", "Si", "Si", "Si", "Si", "Si", "Au", "Au", "Au", "Au", "Au", "Au", "Au", "Au", "Au", "Au", "Au", "Au", "Au", "Au", "Au", "Au", "Au", "Au", "Au", "Au", "Au", "Au", "Au", "Au", "Au", "Au", "Au", "Au", "Au", "Au", "Au", "Au", "Au", "Au", "Au", "Au", "Au", "Au", "Au", "Au", "Au", "Au", "Au", "Au", "Au", "Au", "Au", "Au", "Au", "Au", "Au", "Au", "Au", "Au", "Au", "Au", "Au", "Au", "Au", "Au"], "positions_angstrom": [[-1.212, 3.029, 5.73], [-8.443, 3.029, 5.73], [0.437, 7.626, 5.73], [-6.794, 7.626, 5.73], [-3.547, 3.866, 5.73], [-10.778, 3.866, 5.73], [-1.898, 8.463, 5.73], [-9.129, 8.463, 5.73], [-3.203, 1.149, 5.5], [-10.435, 1.149, 5.5], [-1.554, 5.746, 5.5], [-8.786, 5.746, 5.5], [-5.452, 1.956, 6.611], [-12.684, 1.956, 6.611], [-3.803, 6.553, 6.611], [-11.035, 6.553, 6.611], [-0.955, 0.342, 6.611], [-8.186, 0.342, 6.611], [0.694, 4.938, 6.611], [-6.537, 4.938, 6.611], [-2.796, 2.285, 7.953], [-10.027, 2.285, 7.953], [-1.147, 6.882, 7.953], [-8.378, 6.882, 7.953], [-3.611, 0.013, 7.953], [-10.842, 0.013, 7.953], [-1.962, 4.61, 7.953], [-9.193, 4.61, 7.953], [-0.226, 2.675, 7.956], [-7.457, 2.675, 7.956], [1.423, 7.272, 7.956], [-5.808, 7.272, 7.956], [-4.532, 4.22, 7.956], [-11.764, 4.22, 7.956], [-2.883, 8.817, 7.956], [-10.115, 8.817, 7.956], [-0.942, 0.338, 9.276], [-8.173, 0.338, 9.276], [0.707, 4.935, 9.276], [-6.524, 4.935, 9.276], [-5.465, 1.96, 9.277], [-12.696, 1.96, 9.277], [-3.816, 6.557, 9.277], [-11.048, 6.557, 9.277], [-3.203, 1.149, 10.231], [-10.435, 1.149, 10.231], [-1.554, 5.746, 10.231], [-8.786, 5.746, 10.231], [-3.667, 3.909, 10.335], [-10.898, 3.909, 10.335], [-2.018, 8.506, 10.335], [-9.249, 8.506, 10.335], [-1.091, 2.986, 10.335], [-8.322, 2.986, 10.335], [0.558, 7.582, 10.335], [-6.673, 7.582, 10.335], [0.412, 1.149, 11.35], [-6.819, 1.149, 11.35], [2.061, 5.746, 11.35], [-5.17, 5.746, 11.35], [1.237, 3.448, 11.35], [-5.995, 3.448, 11.35], [2.886, 8.044, 11.35], [-4.346, 8.044, 11.35], [-1.93, 0.693, 12.369], [-9.165, 0.691, 12.364], [-0.284, 5.287, 12.364], [-7.512, 5.291, 12.369], [-4.472, 1.604, 12.362], [-11.707, 1.602, 12.366], [-2.826, 6.197, 12.367], [-10.054, 6.203, 12.362], [-2.38, 3.442, 12.471], [-9.611, 3.447, 12.463], [-0.732, 8.036, 12.464], [-7.963, 8.04, 12.471], [-4.636, 4.263, 13.406], [-11.867, 4.253, 13.396], [-2.99, 8.845, 13.388], [-10.22, 8.858, 13.408], [-0.116, 2.63, 13.407], [-7.35, 2.643, 13.388], [1.53, 7.236, 13.396], [-5.701, 7.224, 13.401], [-0.329, 9.176, 14.774], [-7.547, 9.188, 14.788], [-1.963, 4.584, 14.788], [-9.202, 4.59, 14.781], [-2.791, 2.299, 14.793], [-10.011, 2.311, 14.777], [-1.138, 6.897, 14.786], [-8.375, 6.902, 14.793], [-1.044, 0.373, 14.774], [-8.263, 0.366, 14.74], [0.621, 4.971, 14.746], [-6.621, 4.971, 14.779], [-5.374, 1.928, 14.738], [-12.589, 1.924, 14.773], [-3.716, 6.511, 14.777], [-10.957, 6.516, 14.746], [-0.147, 2.647, 16.137], [-7.383, 2.67, 16.135], [1.504, 7.26, 16.138], [-5.751, 7.215, 16.14], [-4.591, 4.268, 16.154], [-11.841, 4.236, 16.144], [-2.956, 8.818, 16.135], [-10.186, 8.846, 16.139], [-2.364, 3.442, 17.186], [-9.607, 3.458, 17.235], [-0.73, 8.032, 17.232], [-7.963, 8.042, 17.19], [-4.482, 1.566, 17.072], [-11.703, 1.631, 17.164], [-2.835, 6.233, 17.183], [-10.069, 6.181, 17.1], [-1.939, 0.664, 17.164], [-9.176, 0.721, 17.074], [-0.272, 5.298, 17.098], [-7.513, 5.248, 17.188], [-13.251, 3.487, 18.189], [-5.934, 3.367, 18.122], [-11.532, 8.01, 18.176], [-4.432, 8.115, 18.098], [0.412, 1.154, 18.108], [-6.844, 1.144, 18.097], [2.057, 5.758, 18.191], [-5.18, 5.745, 18.17], [-3.339, 10.431, 20.423], [-3.816, 6.834, 20.004], [-0.462, 12.29, 19.458], [-6.562, 11.342, 19.433], [-6.512, 8.475, 19.528], [-3.202, 13.871, 20.04], [-9.232, 10.508, 20.026], [-9.264, 7.7, 19.502], [-6.01, 14.087, 19.508], [-12.259, 10.223, 20.022], [-12.588, 7.282, 20.235], [-8.93, 13.509, 20.247], [-0.476, 9.394, 19.436], [-15.482, 6.631, 19.474], [-12.17, 13.023, 19.538], [-1.916, 12.072, 22.052], [-2.072, 8.394, 21.751], [-2.276, 5.529, 21.896], [-4.915, 12.249, 21.801], [-5.016, 8.847, 21.997], [-5.168, 5.848, 22.153], [-7.681, 11.871, 22.056], [-7.878, 8.889, 21.935], [-8.048, 6.014, 21.915], [-10.706, 11.948, 22.018], [-10.746, 8.852, 22.015], [-10.845, 5.858, 22.057], [-13.569, 11.892, 21.915], [-13.792, 8.944, 22.072], [-13.937, 5.772, 22.071], [-3.493, 10.425, 24.034], [-3.628, 7.361, 24.034], [-0.466, 13.49, 24.034], [-6.386, 10.425, 24.034], [-6.521, 7.361, 24.034], [-3.358, 13.49, 24.034], [-9.278, 10.425, 24.034], [-9.414, 7.361, 24.034], [-6.251, 13.49, 24.034], [-12.171, 10.425, 24.034], [-12.306, 7.361, 24.034], [-9.143, 13.49, 24.034], [-0.601, 10.425, 24.034], [-15.199, 7.361, 24.034], [-12.036, 13.49, 24.034], [-1.979, 11.958, 26.084], [-2.115, 8.893, 26.084], [-2.25, 5.829, 26.084], [-4.872, 11.958, 26.084], [-5.007, 8.893, 26.084], [-5.142, 5.829, 26.084], [-7.765, 11.958, 26.084], [-7.9, 8.893, 26.084], [-8.035, 5.829, 26.084], [-10.657, 11.958, 26.084], [-10.792, 8.893, 26.084], [-10.928, 5.829, 26.084], [-13.55, 11.958, 26.084], [-13.685, 8.893, 26.084], [-13.82, 5.829, 26.084]]}, "structure_relaxed_by_DFT": {"cell_angstrom": [[3.298, 9.194, 0.0], [-14.463, 0.0, 0.0], [0.0, 0.0, 31.584]], "elements": ["Mo", "Mo", "Mo", "Mo", "Mo", "Mo", "Mo", "Mo", "Si", "Si", "Si", "Si", "Mo", "Mo", "Mo", "Mo", "Mo", "Mo", "Mo", "Mo", "Mo", "Mo", "Mo", "Mo", "Mo", "Mo", "Mo", "Mo", "Si", "Si", "Si", "Si", "Si", "Si", "Si", "Si", "Mo", "Mo", "Mo", "Mo", "Mo", "Mo", "Mo", "Mo", "Si", "Si", "Si", "Si", "Mo", "Mo", "Mo", "Mo", "Mo", "Mo", "Mo", "Mo", "Si", "Si", "Si", "Si", "Si", "Si", "Si", "Si", "Mo", "Mo", "Mo", "Mo", "Mo", "Mo", "Mo", "Mo", "Si", "Si", "Si", "Si", "Mo", "Mo", "Mo", "Mo", "Mo", "Mo", "Mo", "Mo", "Mo", "Mo", "Mo", "Mo", "Mo", "Mo", "Mo", "Mo", "Si", "Si", "Si", "Si", "Si", "Si", "Si", "Si", "Mo", "Mo", "Mo", "Mo", "Mo", "Mo", "Mo", "Mo", "Si", "Si", "Si", "Si", "Mo", "Mo", "Mo", "Mo", "Mo", "Mo", "Mo", "Mo", "Si", "Si", "Si", "Si", "Si", "Si", "Si", "Si", "Au", "Au", "Au", "Au", "Au", "Au", "Au", "Au", "Au", "Au", "Au", "Au", "Au", "Au", "Au", "Au", "Au", "Au", "Au", "Au", "Au", "Au", "Au", "Au", "Au", "Au", "Au", "Au", "Au", "Au", "Au", "Au", "Au", "Au", "Au", "Au", "Au", "Au", "Au", "Au", "Au", "Au", "Au", "Au", "Au", "Au", "Au", "Au", "Au", "Au", "Au", "Au", "Au", "Au", "Au", "Au", "Au", "Au", "Au", "Au"], "positions_angstrom": [[-1.212, 3.029, 5.73], [-8.443, 3.029, 5.73], [0.437, 7.626, 5.73], [-6.794, 7.626, 5.73], [-3.547, 3.866, 5.73], [-10.778, 3.866, 5.73], [-1.898, 8.463, 5.73], [-9.129, 8.463, 5.73], [-3.203, 1.149, 5.5], [-10.435, 1.149, 5.5], [-1.554, 5.746, 5.5], [-8.786, 5.746, 5.5], [-5.452, 1.956, 6.611], [-12.684, 1.956, 6.611], [-3.803, 6.553, 6.611], [-11.035, 6.553, 6.611], [-0.955, 0.342, 6.611], [-8.186, 0.342, 6.611], [0.694, 4.938, 6.611], [-6.537, 4.938, 6.611], [-2.796, 2.285, 7.953], [-10.027, 2.285, 7.953], [-1.147, 6.882, 7.953], [-8.378, 6.882, 7.953], [-3.611, 0.013, 7.953], [-10.842, 0.013, 7.953], [-1.962, 4.61, 7.953], [-9.193, 4.61, 7.953], [-0.226, 2.675, 7.956], [-7.457, 2.675, 7.956], [1.423, 7.272, 7.956], [-5.808, 7.272, 7.956], [-4.532, 4.22, 7.956], [-11.764, 4.22, 7.956], [-2.883, 8.817, 7.956], [-10.115, 8.817, 7.956], [-0.942, 0.338, 9.276], [-8.173, 0.338, 9.276], [0.707, 4.935, 9.276], [-6.524, 4.935, 9.276], [-5.465, 1.96, 9.277], [-12.696, 1.96, 9.277], [-3.816, 6.557, 9.277], [-11.048, 6.557, 9.277], [-3.203, 1.149, 10.231], [-10.435, 1.149, 10.231], [-1.554, 5.746, 10.231], [-8.786, 5.746, 10.231], [-3.667, 3.909, 10.335], [-10.898, 3.909, 10.335], [-2.018, 8.506, 10.335], [-9.249, 8.506, 10.335], [-1.091, 2.986, 10.335], [-8.322, 2.986, 10.335], [0.558, 7.582, 10.335], [-6.673, 7.582, 10.335], [0.412, 1.149, 11.35], [-6.819, 1.149, 11.35], [2.061, 5.746, 11.35], [-5.17, 5.746, 11.35], [1.237, 3.448, 11.35], [-5.995, 3.448, 11.35], [2.886, 8.044, 11.35], [-4.346, 8.044, 11.35], [-1.922, 0.694, 12.347], [-9.158, 0.688, 12.349], [-0.277, 5.287, 12.35], [-7.506, 5.293, 12.345], [-4.479, 1.613, 12.348], [-11.714, 1.607, 12.347], [-2.833, 6.201, 12.344], [-10.062, 6.208, 12.35], [-2.379, 3.448, 12.481], [-9.609, 3.453, 12.469], [-0.73, 8.042, 12.468], [-7.96, 8.046, 12.482], [-4.646, 4.272, 13.395], [-11.868, 4.257, 13.388], [-2.994, 8.847, 13.376], [-10.231, 8.863, 13.392], [-0.108, 2.633, 13.393], [-7.346, 2.648, 13.377], [1.532, 7.239, 13.388], [-5.692, 7.222, 13.393], [-0.329, 9.18, 14.753], [-7.545, 9.186, 14.772], [-1.96, 4.588, 14.768], [-9.204, 4.592, 14.76], [-2.792, 2.311, 14.771], [-10.01, 2.318, 14.754], [-1.133, 6.905, 14.76], [-8.377, 6.909, 14.771], [-1.063, 0.384, 14.75], [-8.27, 0.377, 14.718], [0.613, 4.982, 14.727], [-6.646, 4.979, 14.757], [-5.367, 1.926, 14.716], [-12.57, 1.922, 14.75], [-3.691, 6.513, 14.756], [-10.948, 6.516, 14.729], [-0.155, 2.658, 16.093], [-7.399, 2.669, 16.088], [1.496, 7.264, 16.099], [-5.749, 7.239, 16.096], [-4.592, 4.256, 16.104], [-11.83, 4.24, 16.103], [-2.939, 8.826, 16.088], [-10.175, 8.843, 16.092], [-2.359, 3.468, 17.163], [-9.606, 3.474, 17.201], [-0.728, 8.033, 17.2], [-7.967, 8.034, 17.177], [-4.454, 1.581, 17.026], [-11.691, 1.62, 17.12], [-2.816, 6.23, 17.152], [-10.049, 6.2, 17.067], [-1.944, 0.691, 17.119], [-9.19, 0.723, 17.031], [-0.28, 5.302, 17.062], [-7.518, 5.268, 17.155], [-13.244, 3.475, 18.137], [-5.933, 3.366, 18.072], [-11.54, 8.033, 18.122], [-4.428, 8.129, 18.059], [0.417, 1.156, 18.058], [-6.827, 1.147, 18.037], [2.065, 5.76, 18.143], [-5.172, 5.75, 18.111], [-3.418, 10.399, 20.365], [-3.814, 6.832, 19.931], [-0.462, 12.261, 19.399], [-6.522, 11.364, 19.384], [-6.534, 8.513, 19.454], [-3.195, 13.869, 19.962], [-9.205, 10.53, 19.953], [-9.298, 7.707, 19.522], [-6.002, 14.115, 19.468], [-12.287, 10.21, 19.947], [-12.572, 7.269, 20.164], [-8.917, 13.506, 20.169], [-0.508, 9.384, 19.388], [-15.472, 6.619, 19.441], [-12.157, 13.025, 19.528], [-1.928, 12.05, 21.919], [-2.081, 8.402, 21.659], [-2.282, 5.519, 21.784], [-4.922, 12.272, 21.696], [-5.042, 8.789, 21.893], [-5.159, 5.817, 22.028], [-7.682, 11.864, 21.954], [-7.891, 8.886, 21.844], [-8.024, 6.027, 21.804], [-10.714, 11.959, 21.888], [-10.75, 8.829, 21.884], [-10.821, 5.85, 21.942], [-13.573, 11.882, 21.824], [-13.797, 8.926, 21.961], [-13.948, 5.758, 21.951], [-3.497, 10.406, 23.857], [-3.632, 7.342, 23.857], [-0.469, 13.47, 23.857], [-6.389, 10.406, 23.857], [-6.525, 7.342, 23.857], [-3.362, 13.47, 23.857], [-9.282, 10.406, 23.857], [-9.417, 7.342, 23.857], [-6.254, 13.47, 23.857], [-12.175, 10.406, 23.857], [-12.31, 7.342, 23.857], [-9.147, 13.47, 23.857], [-0.604, 10.406, 23.857], [-15.202, 7.342, 23.857], [-12.039, 13.47, 23.857], [-1.983, 11.938, 25.908], [-2.118, 8.874, 25.908], [-2.253, 5.809, 25.908], [-4.876, 11.938, 25.908], [-5.011, 8.874, 25.908], [-5.146, 5.809, 25.908], [-7.768, 11.938, 25.908], [-7.903, 8.874, 25.908], [-8.038, 5.809, 25.908], [-10.661, 11.938, 25.908], [-10.796, 8.874, 25.908], [-10.931, 5.809, 25.908], [-13.553, 11.938, 25.908], [-13.688, 8.874, 25.908], [-13.824, 5.809, 25.908]]}, "notes_on_the_results": {"warnings": ["The first layer's atoms have moved sideways against one another by 0.7 Å in rms, so that layer has turned or rearranged under the rest of the film, and the results are for that structure. In PET-MAD this placing takes 2.04 J/m² to part, against a median of 2.02 for all 16.", "To fit the cell, the film's area is enlarged by over 5%. The metal's surface energy is that strained film's. The comparison with measurements used unstrained ones, so it doesn't test this one.", "The work to part, the contact angle and any cap on the work of adhesion are the strained film's too. A thick film or a drop would shed the strain, and its values would need a less strained cell."]}, "run_times": ["search of a film's placings with PET-MAD (188 atoms): 198 s on 16 vCPUs (AMD EPYC).", "r²SCAN+rVV10 relaxation of a slab, 5 runs (60 to 188 atoms): 77 to 1,640 s each on 16 vCPUs (AMD EPYC, Intel Xeon).", "r²SCAN+rVV10 relaxation of a metal's crystal and slab, 2 runs (8 atoms): 29 to 34 s each on 16 vCPUs (AMD EPYC, Intel Xeon)."]}